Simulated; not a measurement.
{"formula": "La2Cu2In", "space_group": "Cmmm", "property": "orbital make-up of the electronic states", "method": {"name": "r²SCAN, with Löwdin's projections of the states", "program": "our DFT code", "known_error": "In our tests on 61 crystals, our DFT code and VASP agreed within 0.05 eV on a centre and 1 point on a share nine times in ten, but another choice of orbitals often changes a share by 10 to 60% of itself, and typically moves a centre by 0.1 eV, or by 0.3 for an early metal's d and 0.7 for a metal's p."}, "notes": ["Our DFT code projects the states on free atoms' orbitals, made orthogonal by Löwdin's method, and our own script averages over energy, so counts and shares are approximate.", "A shell's centre is the mean energy of the middle 80% of its filled states, over all its element's atoms, and its marks are the means around their 10% and 90% points. Its count includes its share of the bonds, so a formally empty shell has one too.", "Energies are from the Fermi level, and states are counted down to −12 eV, or −17 for La 5d, In 5s and In 5p. A shell may have gaps between its marks, so its centre is a mean and needn't be a level. Weight in a distant band can pull a mark far out, and the centre too.", "Densities of states are of both spins, and are converged to about 5%, except beside narrow peaks and in dips. Those at the Fermi level are averaged over about 0.1 eV, so beside a steep edge they take in its tail.", "The rest of the states lies in shells that aren't named, such as most elements' outer s, or in no orbital, as between the atoms. Most metals' empty p shells aren't projected on, so their neighbours' counts and shares take in part of that weight.", "The d shell of La is wide enough to take in part of the neighbours' states, so its weight in the filled states and at the Fermi level can be too high.", "The f shell of La is empty in the free atom, so its count is mixed in from other states, and its weight in the filled states and at the Fermi level depends much on the projection.", "These states are calculated without spin–orbit coupling, which would split In 5p."], "structure": {"cell": {"a": 4.429, "b": 14.462, "c": 3.813}, "sites": [["La", "4i", 0, 0.1315, 0], ["Cu", "4j", 0, 0.2963, 0.5], ["In", "2c", 0.5, 0, 0.5]], "relaxed_in": "r²SCAN", "starting_structure": "a calculated one from the Alexandria database"}, "values": {"filled_shells": {"La 5d": {"electrons_per_atom": 2.3, "centre_eV": -1.99, "lower_mark_eV": -4.8, "upper_mark_eV": -0.2}, "La 4f": {"electrons_per_atom": 0.2, "centre_eV": -1.44, "lower_mark_eV": -3.8, "upper_mark_eV": -0.1}, "Cu 3d": {"electrons_per_atom": 9.7, "centre_eV": -3.24, "lower_mark_eV": -3.8, "upper_mark_eV": -2.6}, "In 5s": {"electrons_per_atom": 1.2, "centre_eV": -5.34, "lower_mark_eV": -6.4, "upper_mark_eV": -2.5}, "In 5p": {"electrons_per_atom": 2.1, "centre_eV": -1.49, "lower_mark_eV": -3.9, "upper_mark_eV": -0.3}}, "states_at_the_fermi_level_per_eV_per_atom": 0.77, "mean_states_per_eV_per_atom_in_ranges_from_the_fermi_level": {"−1.5 to 0 eV": 0.62, "−0.3 to 0 eV": 0.78, "0 to 0.3 eV": 0.89, "0 to 1.5 eV": 0.76}, "shares_at_the_fermi_level_percent": {"La 5d": 56, "In 5p": 18, "La 4f": 6, "Cu 3d": 4, "In 5s": 1, "the rest": 16}, "states_at_the_fermi_level_per_eV_per_atom_of_its_element": {"La 5d": 1.07, "La 4f": 0.13, "Cu 3d": 0.068, "In 5s": 0.045, "In 5p": 0.68}}, "ground_state": {"method": "r²SCAN", "program": "our DFT code", "energy_above_hull_meV_per_atom": 6, "magnetic_order": "none"}, "notes_on_the_results": {"notes": ["Within 1.5 eV of the Fermi level the density of states, per eV and atom and averaged over about 0.1 eV, is highest (1.08) at +0.70 eV. It stays above half of that from −0.97 to +1.03 eV. Within 1.5 eV of the Fermi level it is lowest (0.34) at +1.15 eV."]}, "run_times": {"this_property": ["Our DFT code, r²SCAN single point with density of states (5 atoms, 9×9×9 k-mesh, 4,352-point k-mesh for the density of states): 25 s on 16 vCPUs (AMD EPYC)."]}}